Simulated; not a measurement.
{"formula": "Pd3Ag3Au2", "space_group": "Pmmm", "property": "optical response and colour of a metal", "method": {"name": "r²SCAN", "program": "dft", "known_error": "In our tests on 21 metals, its reflectance near 633 nm missed the measured one by 4 percentage points in the median, but by 19 to 28 in copper, TiN and AuAl₂, and in an earlier test by 38 in VN."}, "notes": ["The spectrum is that of independent particles, without local fields or spin–orbit coupling. The free electrons' damping isn't calculated, but taken as 0.1 eV. The transitions between bands are smeared by 0.1 eV, and their lifetimes, which would smooth peaks and dips, are left out.", "A reflectance is a flat surface's at normal incidence, and the colour is that of its mirror reflection in daylight. They and ε are means over polarisations. The film is free-standing and has that mean ε, and the sunlight is AM1.5G. The sphere is far smaller than the wavelength, and a value for a range is a mean over photon energy.", "r²SCAN puts the filled d bands of Ag and Au too high, so any transitions from them begin too low, in a true metal by some tenths of an eV.", "The lowest plasmon is taken as the first energy at which ε₁ rises through zero with an ε₂ under 2, or under 5 if that zero is sharp."], "structure": {"cell": {"a": 4.057, "b": 4.071, "c": 7.925}, "sites": [["Pd", "1a", 0, 0, 0], ["Pd", "1c", 0, 0, 0.5], ["Pd", "1f", 0.5, 0.5, 0], ["Ag", "1h", 0.5, 0.5, 0.5], ["Ag", "2r", 0, 0.5, 0.2468], ["Au", "2s", 0.5, 0, 0.2463]], "relaxed_in": "r²SCAN", "starting_structure": "a calculated one from the Alexandria database"}, "values": {"unscreened_plasma_energy_of_free_electrons_eV": 6.23, "least_unscreened_plasma_energy_over_polarisations_eV": 5.97, "polarisation_of_plasmon_and_onset": "none, as they are those of the mean ε", "lowest_plasmon_eV": null, "interband_onset_eV": null, "reflectance_percent": {"450 nm": 50, "550 nm": 56, "633 nm": 60, "650 nm": 60}, "permittivity_at_633_nm": {"ε1": -6.8, "ε2": 15}, "interband_ε2": {"0.5 eV": 32, "0.75 eV": 21, "1 eV": 20, "1.25 eV": 18, "1.5 eV": 16, "2 eV": 14, "3 eV": 11, "5 eV": 4.6}, "plasmonic_quality_−ε1/ε2_at_633_nm": 0.45, "colour_CIELAB": {"L*": 80, "a*": 1, "b*": 6, "C*": 6}, "sunlight_absorbed_by_an_opaque_piece_percent": 35, "daylight_through_a_10_nm_film_percent": 32, "width_of_hyperbolic_range_eV": 0.0, "absorption_of_a_small_sphere_in_water_um2_per_um3": {"400 to 700 nm": 22, "700 to 1350 nm": 5.9}, "mean_interband_ε2_from_800_to_2500_nm": 20}, "ground_state": {"method": "r²SCAN", "program": "dft", "energy_above_hull_meV_per_atom": 0, "magnetic_order": "none"}, "notes_on_the_results": {"notes": ["The free electrons' plasma energy is 6.23 eV (6.2 along a, 6.0 along b and 6.5 along c). The mean ε₁ first rises through zero at 6.66 eV, but with an ε₂ of 3.0 that is too damped to count as a plasmon. With such a loss a zero counts only if its width is under a fifth of its energy, and this one's width is more than that energy. The mean ε has no plasmon up to 24 eV.", "The mean ε₂ of the transitions between bands is already over 1 at 0.3 eV, the lowest energy that is looked at, so no onset is given.", "The absorption of a small sphere of it in water has no strong, clear peak between 0.5 and 5 eV, but rises to 95 μm² per μm³ by 5 eV. The sphere's plasmon needs ε₁ near −3.5 and a small ε₂.", "From 6.63 eV to 6.70 eV, ε₁ is negative for one polarisation and positive for another. But to count as hyperbolic it has to be larger in size than ε₂ in both, and no such range is 0.05 eV wide. Within that stretch it comes nearest at 6.66 eV, where ε is 0.01 + 3.1i along a, 0.03 + 3.0i along b and −0.04 + 3.0i along c."]}, "run_times": {"this_property": ["r²SCAN single point with independent-particle optics (8 atoms, 448 k-points, 224-point k-mesh for the optics, 131 bands, k·p interpolation between the k-points): 2.6 min on 4 vCPUs (AMD EPYC)."]}}